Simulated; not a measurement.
{"formula": "Pb3Ga3SbSi2O14", "space_group": "P321", "property": "Bader charges", "method": {"name": "r²SCAN, with Bader's analysis of the density", "program": "our DFT code", "known_error": "In our tests on over 100 crystals, our DFT code's and VASP's mean charges of an element differed by 0.01 e in the median, and by about 0.3 e at most, in perchlorates, where our DFT code's match a calculation with all the electrons."}, "notes": ["Sites are numbered by element in the order of the structure's list, and are given only where an element's atoms differ by 0.05 e or more.", "A Bader charge is not an oxidation state: in a salt it's usually smaller, and in an alloy it also counts how the atoms share the space.", "Our own script averages the atoms' charges, and gives any maximum of the density on a bond between two like atoms of a non-metal or metalloid to those atoms.", "The values leave out spin–orbit coupling.", "The remaining notes are on the crystal's structure and ground state.", "The gap in r²SCAN is typically 20 to 30% too narrow, by our tests.", "With spin–orbit coupling a gap in r²SCAN is usually too narrow, so it needn't be nearer the real one than the gap without."], "values": {"mean_charges_e": {"Pb": 1.5, "Ga": 1.98, "Sb": 3.09, "Si": 3.3, "O": -1.44}, "charges_of_unlike_sites_e": {"O1": -1.57, "O2": -1.31, "O3": -1.53}, "mean_basin_volumes_Å3": {"Pb": 21.5, "Ga": 8.2, "Sb": 8.7, "Si": 2.9, "O": 14.6}}, "structure": {"cell": {"a": 8.362, "c": 5.095}, "sites": [["Pb", "3e", 0.4248, 0, 0], ["Ga", "3f", 0.7469, 0, 0.5], ["Sb", "1a", 0, 0, 0], ["Si", "2d", "1/3", "2/3", 0.4724], ["O", "2d", "1/3", "2/3", 0.7867], ["O", "6g", 0.0938, 0.2198, 0.7706], ["O", "6g", 0.173, 0.7013, 0.3426]], "relaxed_in": "r²SCAN", "starting_structure": "a calculated one from the Materials Cloud three-dimensional crystals database, as copied in the data set Massive Atomic Diversity"}, "ground_state": {"method": "r²SCAN", "program": "our DFT code", "energy_above_hull_meV_per_atom": 0, "magnetic_order": "none"}, "run_times": {"this_property": ["Our DFT code, r²SCAN single point with Bader charges (23 atoms, 180 k-points): 40 s on 4 vCPUs (AMD EPYC)."]}}